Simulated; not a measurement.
{"formula": "La2Mg4NiRu", "space_group": "Amm2", "property": "plasma frequency and Fermi velocity", "method": {"name": "r²SCAN", "program": "The DFT code and BoltzTraP2 26.3.1", "known_error": "In our tests on 28 metals, its plasma frequencies missed the measured ones by 13% in the median and were mostly too high, most of all in the magnets Fe and FeSn, at 1.7 and 2.6 times the measured."}, "notes": ["BoltzTraP2 interpolated the bands from 1400 irreducible k-points. The sums over the Fermi surface are at 300 K, without spin–orbit coupling. The plasma frequency is Drude's, unscreened. All electrons are taken to have one mean free path λ, which isn't calculated. Correlations that make electrons heavier are left out."], "structure": {"cell": {"a": 8.758, "b": 3.983, "c": 10.411}, "sites": [["La", "2a", 0, 0, 0], ["La", "2b", 0.5, 0, 0.1404], ["Mg", "4c", 0.1917, 0, 0.7223], ["Mg", "4c", 0.3064, 0, 0.4146], ["Ni", "2a", 0, 0, 0.3013], ["Ru", "2b", 0.5, 0, 0.8221]], "relaxed_in": "r²SCAN", "starting_structure": "a calculated one from the Open Quantum Materials Database"}, "values": {"plasma_frequency_eV": 2.69, "rms_fermi_velocity_1e5_m_per_s": 3.14, "resistivity_times_mean_free_path_1e-16_ohm_m2": 23.0, "lowest_plasma_frequency_eV": 2.39, "highest_plasma_frequency_eV": 3.09, "resistivity_times_mean_free_path_along_best_axis_1e-16_ohm_m2": 18.3, "resistivity_times_mean_free_path_along_worst_axis_1e-16_ohm_m2": 30.5}, "ground_state": {"method": "r²SCAN", "program": "dft", "energy_above_hull_meV_per_atom": 28, "magnetic_order": "none"}, "notes_on_the_results": {"notes": ["The plasma frequency is 3.09 eV along b, 2.54 along c and 2.39 along a, with a root mean square of 2.69. On their own k-mesh, these sums have 0.64 states per eV and atom at the Fermi level.", "The resistivity times λ is 18.3 × 10⁻¹⁶ Ω m² along b, 23.4 along c and 30.5 along a, with a harmonic mean of 23.0."]}, "run_times": {"this_property": ["r²SCAN single point with band energies (8 atoms, 240 k-points, bands at 88 k-points): 30 s on 4 vCPUs (AMD EPYC).", "r²SCAN single point with band energies, 6 runs (8 atoms, 240 k-points): from 21 s (bands at 220 k-points) to 47 s (bands at 1,400 k-points) on 16 vCPUs (AMD EPYC), summing to 2.8 min.", "BoltzTraP2, band interpolation and Boltzmann transport, 4 runs (8 atoms, 4 bands): from 2 s (220 irreducible k-points) to 10 s (1,400 irreducible k-points) on 4 vCPUs (AMD EPYC), summing to 18 s.", "Together these used 48 vCPU-minutes."]}}